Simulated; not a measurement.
{"formula": "K2TiHF7", "space_group": "P2_1/m", "property": "electric field gradients and quadrupole couplings", "method": {"name": "r²SCAN", "program": "dft", "known_error": "In our tests on 74 crystals, 83 quadrupole couplings of various elements lay typically 10% from the measured ones, and within 25% four times in five, though small ones can be far off."}, "notes": ["The gradients are for atoms at rest. Vzz is the tensor's principal value of largest size. A coupling is the size of eQVzz/h, for the isotope's tabulated quadrupole moment Q (Stone, IAEA, INDC(NDS)-0833, 2021). A site's number counts its element's sites in the structure's order.", "Our tests had no ²H.", "The remaining notes are on the crystal's structure and ground state.", "The gap of a halide in r²SCAN is typically 25 to 35% too narrow, by our tests."], "caution": "Some of these results are doubtful; see the notes after them.", "values": {"sites": {"K1": {"Vzz_1e21_V_per_m2": -1.26, "asymmetry": 0.23, "isotope": "39K", "quadrupole_coupling_size_MHz": 1.84, "highest_NQR_line_MHz": 0.926}, "K2": {"Vzz_1e21_V_per_m2": -0.38, "asymmetry": 0.21, "isotope": "39K", "quadrupole_coupling_size_MHz": 0.55, "highest_NQR_line_MHz": 0.277}, "Ti": {"Vzz_1e21_V_per_m2": 1.69, "asymmetry": 0.14, "Vzz_axis": "at 83° to its shortest bond (to F)", "isotope": "49Ti", "quadrupole_coupling_size_MHz": 10.1, "highest_NQR_line_MHz": 2.16}, "H": {"Vzz_1e21_V_per_m2": 3.16, "asymmetry": 0.01, "isotope": "2H", "quadrupole_coupling_size_MHz": 0.218, "highest_NQR_line_MHz": 0.164}, "F1": {"Vzz_1e21_V_per_m2": 4.87, "asymmetry": 0.12}, "F2": {"Vzz_1e21_V_per_m2": -4.47, "asymmetry": 0.96}, "F3": {"Vzz_1e21_V_per_m2": 20.6, "asymmetry": 0.06}, "F4": {"Vzz_1e21_V_per_m2": 4.14, "asymmetry": 0.13}, "F5": {"Vzz_1e21_V_per_m2": 4.25, "asymmetry": 0.02}}}, "structure": {"cell": {"a": 6.247, "b": 5.897, "c": 8.795, "beta": 99.77}, "sites": [["K", "2e", 0.1785, 0.25, 0.166], ["K", "2e", 0.7658, 0.25, 0.5098], ["Ti", "2e", 0.3046, 0.25, 0.7137], ["H", "2e", 0.656, 0.25, 0.957], ["F", "2e", 0.2138, 0.25, 0.4993], ["F", "2e", 0.4091, 0.25, 0.93], ["F", "2e", 0.8097, 0.25, 0.9565], ["F", "4f", 0.0989, 0.027, 0.727], ["F", "4f", 0.4908, 0.5267, 0.312]], "relaxed_in": "r²SCAN", "starting_structure": "a calculated one from the Materials Project"}, "ground_state": {"method": "r²SCAN", "program": "dft", "energy_above_hull_meV_per_atom": 0, "magnetic_order": "none"}, "notes_on_the_results": {"notes": ["Where the asymmetry is near 1, Vzz's sign and axis say little."]}, "run_times": {"this_property": ["r²SCAN single point with electric field gradients (22 atoms, 120 k-points): 12 s on 16 vCPUs (AMD EPYC)."]}}